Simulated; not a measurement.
{"formula": "CuCdBr4", "space_group": "P2_1/c", "property": "effective masses", "method": {"name": "r²SCAN+rVV10 without spin–orbit coupling or phonons, as the bare bands' conductivity masses, averaged over each edge's carriers at 300 K", "program": "The DFT code and BoltzTraP2 26.3.1"}, "notes": ["The layers lie in the ab plane.", "A carrier's mass is the harmonic mean over directions.", "The distance to the next band is the least at one k-point, among the states within 0.1 eV of the edge.", "The moments are held in their order, which a real crystal may have lost at 300 K. Another order, even of nearly the same energy, can halve or double a heavy mass.", "The remaining notes are on the crystal's structure and ground state.", "Without a U, the gap in r²SCAN+rVV10 of a compound with moments on an open d shell can be several times too narrow.", "r²SCAN+rVV10 can choose the wrong magnetic order, or give one to a crystal that really has none."], "caution": "Some of these results are doubtful; see the notes after them.", "values": {"electron_mass_mₑ": 12, "electron_masses_by_direction_mₑ": {"at 25° from the normal to the bc plane": 7.1, "at 5° from [10−1]": 19, "along b": 20}, "electron_mass_within_layers_mₑ": 15, "electron_density_of_states_mass_mₑ": 11, "effective_density_of_conduction_states_at_300_K_per_cm3": 9.5e+20, "distance_to_the_next_conduction_band_of_its_spin_eV": 0.0, "hole_mass_mₑ": 3.4, "hole_masses_by_direction_mₑ": {"at 6° from a": 2.1, "along b": 3.4, "at 6° from the normal to the ab plane": 10}, "hole_mass_within_layers_mₑ": 2.6, "hole_density_of_states_mass_mₑ": 3.6, "effective_density_of_valence_states_at_300_K_per_cm3": 1.7e+20, "distance_to_the_next_valence_band_of_its_spin_eV": 0.0}, "structure": {"cell": {"a": 6.572, "b": 3.955, "c": 13.681, "beta": 116.58}, "sites": [["Cu", "2a", 0, 0, 0], ["Cd", "2d", 0.5, 0, 0.5], ["Br", "4e", 0.1887, -0.0012, 0.8791], ["Br", "4e", 0.2787, 0.5969, 0.1248]], "relaxed_in": "r²SCAN+rVV10", "starting_structure": "a calculated one from the Alexandria database"}, "ground_state": {"method": "r²SCAN+rVV10", "program": "dft", "energy_above_hull_meV_per_atom": 29, "magnetic_order": "antiferromagnetic"}, "notes_on_the_results": {"notes": ["The gap of these bands, 0.84 eV, is well under HSE06's, 2.09, but HSE06 can overstate the gaps of such compounds, so either may be the nearer.", "The magnetic cell is twice as large as the crystal's primitive cell. That folds the bands, so the next band can be the same one, brought from another wavevector."], "on_the_method": {"known_error": "We have no test on magnets or on bands as narrow as its electrons' and holes', whose masses depend strongly on the functional, and whose real carriers often hop as small polarons."}}, "run_times": {"this_property": ["r²SCAN+rVV10 single point with band energies, 8 runs (24 atoms, 72 k-points, spin-polarised): from 22 s (bands at 1 k-point) to 4.8 min (bands at 216 k-points) on 16 vCPUs (Intel Xeon), summing to 19 min.", "BoltzTraP2, band interpolation and Boltzmann transport (24 atoms, 16 bands, 427 irreducible k-points): 5 s on 4 vCPUs (AMD EPYC).", "Together these used 5.2 vCPU-hours."]}}